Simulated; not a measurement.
{"formula": "YInO3", "space_group": "R-3c", "property": "band gap under pressure", "method": {"name": "r²SCAN, from cells of slightly less and more volume with the shape and atoms relaxed, at 0 K", "program": "dft", "known_error": "In our tests of r²SCAN on nine mostly stiff crystals without moments, the gap's dE/d ln V was on average 1.0 eV from the measured one and its dE/dP 7 meV per GPa, though a soft crystal's error per GPa can be many times that."}, "notes": ["The remaining notes are on the crystal's structure and ground state.", "The gap in r²SCAN is typically 20 to 30% too narrow, by our tests."], "caution": "Some of these results are doubtful; see the notes after them.", "structure": {"cell": {"a": 5.765, "c": 13.781}, "sites": [["Y", "6a", 0, 0, 0.25], ["In", "6b", 0, 0, 0], ["O", "18e", 0.3769, 0, 0.25]], "relaxed_in": "r²SCAN", "starting_structure": "a guess, made by putting other elements into a known structure and scaling its cell"}, "values": {"gap_slope_with_pressure_meV_per_GPa": 38.1, "gap_slope_with_log_volume_eV": -5.7, "least_direct_gap_slope_with_log_volume_eV": -5.14, "hydrostatic_bulk_modulus_GPa": 149}, "ground_state": {"method": "r²SCAN", "program": "dft", "energy_above_hull_meV_per_atom": 161, "band_gap_eV": 3.46, "magnetic_order": "none"}, "notes_on_the_results": {"notes": ["With 2% less and more volume (steps of 0.02 in ln V), and the shape and atoms relaxed, the pressure changes by +3.12 and −2.86 GPa, which is a bulk modulus of 149 GPa. Each 1% of volume changes a by 0.20% and c by 0.60%.", "The r²SCAN gap changes by +113 meV when squeezed and by −115 meV when stretched, so dE/d ln V is −5.70 eV and dE/dP is 38.1 meV per GPa.", "The least direct gap changes by +102 meV when squeezed and by −103 meV when stretched, so its dE/d ln V is −5.14 eV and its dE/dP is 34.4 meV per GPa.", "A small strain leads to a lower energy, so the structure may be unstable, and these results are for it with its symmetry kept.", "The remaining notes are on the crystal's structure and ground state.", "Another structure of this formula, a measured one (COD 4031663) in space group P6_3cm, lies 157 meV per atom below the crystal."]}, "run_times": {"this_property": ["r²SCAN relaxation in a fixed cell, 5 runs (10 atoms, 7×7×7 k-mesh): from 6 s (1 step) to 9 s (3 steps) on 16 vCPUs (AMD EPYC), summing to 37 s.", "r²SCAN single point with band energies, 3 runs (10 atoms, 4×4×4 k-mesh, bands at 36 k-points): 8 to 9 s each on 4 vCPUs (AMD EPYC), summing to 25 s.", "Together these used 12 vCPU-minutes."]}}